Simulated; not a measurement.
{"formula": "La2Al2GeS8", "space_group": "Cmc2_1", "property": "relaxed structure and formation energy", "method": {"name": "r²SCAN", "program": "dft", "known_error": "On compounds other than oxides and halides in our tests, it missed measured formation enthalpies by 0.06 eV per atom and volumes by 1.6% on average. Its competing phases and elements may have used any of our builds. Put on one zero, their energies agreed within 0.13 meV per atom in nine of ten, but about one magnetic run in fifty ended in another state."}, "notes": ["A learned potential took the relaxation's first steps, and DFT finished it. No distortion of lower symmetry was looked for, except any that an order of spins or orbitals brings, so the crystal may be unstable against one.", "The hull is built from a list of measured and predicted phases of these elements, in the same method. Most of those were relaxed by a learned potential and then loosely by DFT, which in a few left the potential's cell as it was.", "A label such as S1 counts that element's sites, in the structure's order.", "Our list of phases has no other structure of this formula, so none was compared.", "The gap in r²SCAN is typically 20 to 30% too narrow, by our tests."], "values": {"formation_energy_eV_per_atom": -1.576, "energy_above_hull_meV_per_atom": 0, "cohesive_energy_eV_per_atom": 4.85, "band_gap_eV": 2.19, "gap_is_direct": false, "least_direct_gap_eV": 2.27, "density_g_per_cm3": 3.7, "volume_Å3_per_atom": 22.84, "magnetic_order": "none", "dimensions_of_bonding": 3, "is_polar": true, "nearest_neighbours_Å": {"Ge–S": 2.19, "Al–S": 2.21, "La–S": 2.94}, "neighbours": {"La": "9 S (8 at 2.94 to 3.16 and 1 at 3.86 Å) and 2 Al at 3.75 and 3.83 Å [1 more S at 4.55 Å]", "Al": "4 S at 2.21 to 2.26 Å [AlS₄ tetrahedron, angles 104 to 119°]", "Ge": "4 S (1 at 2.19, 1 at 2.20 and 2 at 2.26 Å) [GeS₄ tetrahedron, angles 92 to 115°]", "S1 and S2": "1 Ge at 2.19 to 2.20 Å and 2 La at 2.94 to 2.97 Å", "S3": "1 Al at 2.24 Å, 1 Ge at 2.26 Å (Al–S–Ge 104°) and 2 La at 3.13 and 3.86 Å", "S4": "2 Al at 2.25 and 2.26 Å (103° apart) and 2 La at 3.10 and 3.16 Å", "S5": "1 Al at 2.21 Å and 3 La (1 at 3.02, 1 at 3.05 and 1 at 3.08 Å)"}, "shortest_distances_of_other_pairs_Å": {"Al–Al": 3.53, "Al–Ge": 3.55}, "lowest_mixture_of_other_formulas": [{"formula": "La3Al5S12", "space_group": "Ia-3d", "share_of_atoms": 0.615, "formation_energy_eV_per_atom": -1.761, "structure_is_from": "Alexandria"}, {"formula": "La4Ge3S12", "space_group": "R3c", "share_of_atoms": 0.292, "formation_energy_eV_per_atom": -1.557, "structure_is_from": "the Materials Project"}, {"formula": "GeS2", "space_group": "P2_1/c", "share_of_atoms": 0.092, "formation_energy_eV_per_atom": -0.402, "structure_is_from": "the Materials Project"}], "energy_above_that_mixture_meV_per_atom": -1}, "structure": {"cell": {"a": 17.71, "b": 5.822, "c": 11.518}, "sites": [["La", "8b", 0.1381, 0.0388, 0], ["Al", "8b", 0.1937, 0.4937, 0.2923], ["Ge", "4a", 0, 0.4215, 0.726], ["S", "4a", 0, 0.2035, 0.5706], ["S", "4a", 0, 0.2334, 0.8921], ["S", "8b", 0.0919, 0.3101, 0.2235], ["S", "8b", 0.1902, 0.1327, 0.7423], ["S", "8b", 0.1916, 0.4642, 0.4835]], "relaxed_in": "r²SCAN", "before_relaxation": {"source": "a guess, made by putting other elements into another crystal's structure, and relaxing or resizing it with learned potentials", "space_group": "Cmc2_1", "cell": {"a": 17.751, "b": 5.818, "c": 11.47}, "sites": [["La", "8b", 0.1377, 0.0347, 0], ["Al", "8b", 0.1936, 0.494, 0.2919], ["Ge", "4a", 0, 0.4226, 0.7281], ["S", "4a", 0, 0.2047, 0.5719], ["S", "4a", 0, 0.2337, 0.8947], ["S", "8b", 0.0917, 0.3082, 0.2255], ["S", "8b", 0.1903, 0.1322, 0.7423], ["S", "8b", 0.1916, 0.4681, 0.4844]]}}, "notes_on_the_results": {"notes": ["Through its 9 S, La shares edges with 5 La and 3 Al, and corners with 2 La, 3 Al and 4 Ge. Through its 4 S, Al shares edges with 3 La, and corners with 3 La, 2 Al (Al–S–Al 103°) and 1 Ge. Through its 4 S, Ge shares corners with 8 La and 2 Al.", "The formation energy is relative to double hcp La, fcc Al, diamond Ge and orthorhombic S₈.", "The relaxed crystal is itself among the listed phases, one built by analogy with a form of La₂Ga₂GeS₈.", "No moments survive from a start with parallel spins.", "The band gap is indirect, from the zone-boundary point k = (0.5, 0.5, 0) to the zone-boundary point k = (1, 0, 0). The least direct gap lies at a point near k = (0, 0.49, 0). Here k is in the reciprocal axes of the conventional cell."]}, "run_times": {"relaxation_and_ground_state": ["The learned potential PET-MAD, first guess at the structure, which DFT may not use (26 atoms): 13 s on 4 vCPUs (Intel Xeon).", "r²SCAN single point (26 atoms, 16 k-points, spin-polarised): 43 s on 4 vCPUs (AMD EPYC).", "r²SCAN single point (26 atoms, 80 k-points): 20 s on 16 vCPUs (AMD EPYC).", "r²SCAN relaxation (26 atoms, 16 k-points, 5 steps): 16 s on 16 vCPUs (AMD EPYC).", "r²SCAN single point with band energies, 2 runs (26 atoms, 16 k-points): 14 s (bands at 13 k-points) and 20 s (bands at 29 k-points) on 16 vCPUs (AMD EPYC).", "Together these used 22 vCPU-minutes."]}}